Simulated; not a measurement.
{"formula": "C17H17BrO3", "space_group": "P-1", "property": "electric field gradients and quadrupole couplings", "method": {"name": "r²SCAN+rVV10", "program": "dft", "known_error": "In our tests on 74 crystals, 83 quadrupole couplings of various elements lay typically 10% from the measured ones, and within 25% four times in five, though small ones can be far off."}, "notes": ["The gradients are for atoms at rest. Vzz is the tensor's principal value of largest size. A coupling is the size of eQVzz/h, for the isotope's tabulated quadrupole moment Q (Stone, IAEA, INDC(NDS)-0833, 2021). A site's number counts its element's sites in the structure's order.", "Our tests had no ²H. Where water or a CH₃, NH₃ or NH₄ group turns, a measured coupling is an average, and can be far smaller.", "The remaining notes are on the crystal's structure and ground state.", "In a crystal of molecules, the gap in r²SCAN+rVV10 was typically 35 to 45% narrower than by G₀W₀ in our tests."], "caution": "Some of these results are doubtful; see the notes after them.", "structure": {"cell": {"a": 6.549, "b": 7.128, "c": 15.894, "alpha": 81.59, "beta": 80.26, "gamma": 75.38}, "sites": [["C", "2i", -0.0025, 0.2725, 0.121], ["C", "2i", 0.0083, 0.3711, 0.4141], ["C", "2i", 0.0538, 0.6851, 0.7292], ["C", "2i", 0.0915, 0.2343, 0.3391], ["C", "2i", 0.1221, 0.1971, 0.9702], ["C", "2i", 0.1205, 0.0249, 0.375], ["C", "2i", 0.1599, 0.475, 0.7114], ["C", "2i", 0.1632, 0.2556, 0.0445], ["C", "2i", 0.1892, 0.4823, 0.6138], ["C", "2i", 0.2232, 0.4332, 0.396], ["C", "2i", 0.2765, 0.1739, 0.8987], ["C", "2i", 0.3117, 0.2864, 0.3288], ["C", "2i", 0.3306, 0.9639, 0.4111], ["C", "2i", 0.362, 0.2913, 0.0466], ["C", "2i", 0.4713, 0.2144, 0.9022], ["C", "2i", 0.4677, 0.0961, 0.3577], ["C", "2i", 0.484, 0.7272, 0.025], ["H", "2i", 0.0298, 0.8358, 0.0309], ["H", "2i", 0.0223, 0.7043, 0.5217], ["H", "2i", 0.0498, 0.3833, 0.7406], ["H", "2i", 0.1702, 0.7729, 0.7262], ["H", "2i", 0.2062, 0.339, 0.593], ["H", "2i", 0.2059, 0.5857, 0.3696], ["H", "2i", 0.2462, 0.1217, 0.8425], ["H", "2i", 0.3082, 0.4193, 0.7389], ["H", "2i", 0.3107, 0.4071, 0.4509], ["H", "2i", 0.3316, 0.5354, 0.5856], ["H", "2i", 0.293, 0.994, 0.4786], ["H", "2i", 0.3685, 0.3495, 0.2651], ["H", "2i", 0.3322, 0.6962, 0.0226], ["H", "2i", 0.3991, 0.3328, 0.104], ["H", "2i", 0.3993, 0.8077, 0.4106], ["H", "2i", 0.414, 0.8777, 0.6074], ["H", "2i", 0.4446, 0.9738, 0.6988], ["O", "2i", -0.0074, 0.9251, 0.3789], ["O", "2i", 0.0757, 0.308, 0.1882], ["O", "2i", 0.1828, 0.7459, 0.8767], ["Br", "2i", 0.3136, 0.8122, 0.195]], "relaxed_in": "r²SCAN+rVV10", "starting_structure": "a measured one from the Crystallography Open Database"}, "values": {"sites": {"C1": {"Vzz_1e21_V_per_m2": -3.43, "asymmetry": 0.88}, "C2": {"Vzz_1e21_V_per_m2": 1.47, "asymmetry": 0.57}, "C3": {"Vzz_1e21_V_per_m2": 4.46, "asymmetry": 0.32}, "C4": {"Vzz_1e21_V_per_m2": 0.51, "asymmetry": 0.15}, "C5": {"Vzz_1e21_V_per_m2": 3.17, "asymmetry": 0.03}, "C6": {"Vzz_1e21_V_per_m2": 5.53, "asymmetry": 0.11}, "C7": {"Vzz_1e21_V_per_m2": 0.82, "asymmetry": 0.66}, "C8": {"Vzz_1e21_V_per_m2": 2.05, "asymmetry": 0.73}, "C9": {"Vzz_1e21_V_per_m2": -0.65, "asymmetry": 0.97}, "C10": {"Vzz_1e21_V_per_m2": -0.8, "asymmetry": 0.43}, "C11": {"Vzz_1e21_V_per_m2": 2.57, "asymmetry": 0.26}, "C12": {"Vzz_1e21_V_per_m2": -0.85, "asymmetry": 0.8}, "C13": {"Vzz_1e21_V_per_m2": 0.38, "asymmetry": 0.93}, "C14": {"Vzz_1e21_V_per_m2": 3.41, "asymmetry": 0.09}, "C15": {"Vzz_1e21_V_per_m2": -3.72, "asymmetry": 0.57}, "C16": {"Vzz_1e21_V_per_m2": 0.84, "asymmetry": 0.82}, "C17": {"Vzz_1e21_V_per_m2": 2.74, "asymmetry": 0.26}, "H1": {"Vzz_1e21_V_per_m2": 2.91, "asymmetry": 0.03, "isotope": "2H", "quadrupole_coupling_size_MHz": 0.201, "highest_NQR_line_MHz": 0.152}, "H2": {"Vzz_1e21_V_per_m2": 2.67, "asymmetry": 0.01, "isotope": "2H", "quadrupole_coupling_size_MHz": 0.184, "highest_NQR_line_MHz": 0.139}, "H3": {"Vzz_1e21_V_per_m2": 2.72, "asymmetry": 0.01, "isotope": "2H", "quadrupole_coupling_size_MHz": 0.188, "highest_NQR_line_MHz": 0.141}, "H4": {"Vzz_1e21_V_per_m2": 2.63, "asymmetry": 0.08, "isotope": "2H", "quadrupole_coupling_size_MHz": 0.181, "highest_NQR_line_MHz": 0.14}, "H5": {"Vzz_1e21_V_per_m2": 2.74, "asymmetry": 0.01, "isotope": "2H", "quadrupole_coupling_size_MHz": 0.19, "highest_NQR_line_MHz": 0.143}, "H6": {"Vzz_1e21_V_per_m2": 2.75, "asymmetry": 0.02, "isotope": "2H", "quadrupole_coupling_size_MHz": 0.19, "highest_NQR_line_MHz": 0.143}, "H7": {"Vzz_1e21_V_per_m2": 2.9, "asymmetry": 0.07, "isotope": "2H", "quadrupole_coupling_size_MHz": 0.2, "highest_NQR_line_MHz": 0.154}, "H8": {"Vzz_1e21_V_per_m2": 2.78, "asymmetry": 0.0, "isotope": "2H", "quadrupole_coupling_size_MHz": 0.192, "highest_NQR_line_MHz": 0.144}, "H9": {"Vzz_1e21_V_per_m2": 2.8, "asymmetry": 0.01, "isotope": "2H", "quadrupole_coupling_size_MHz": 0.193, "highest_NQR_line_MHz": 0.146}, "H10": {"Vzz_1e21_V_per_m2": 2.73, "asymmetry": 0.01, "isotope": "2H", "quadrupole_coupling_size_MHz": 0.189, "highest_NQR_line_MHz": 0.142}, "H11": {"Vzz_1e21_V_per_m2": 2.67, "asymmetry": 0.0, "isotope": "2H", "quadrupole_coupling_size_MHz": 0.185, "highest_NQR_line_MHz": 0.139}, "H12": {"Vzz_1e21_V_per_m2": 2.76, "asymmetry": 0.01, "isotope": "2H", "quadrupole_coupling_size_MHz": 0.191, "highest_NQR_line_MHz": 0.144}, "H13": {"Vzz_1e21_V_per_m2": 2.92, "asymmetry": 0.05, "isotope": "2H", "quadrupole_coupling_size_MHz": 0.202, "highest_NQR_line_MHz": 0.154}, "H14": {"Vzz_1e21_V_per_m2": 2.87, "asymmetry": 0.04, "isotope": "2H", "quadrupole_coupling_size_MHz": 0.199, "highest_NQR_line_MHz": 0.151}, "H15": {"Vzz_1e21_V_per_m2": 2.8, "asymmetry": 0.02, "isotope": "2H", "quadrupole_coupling_size_MHz": 0.194, "highest_NQR_line_MHz": 0.146}, "H16": {"Vzz_1e21_V_per_m2": 2.8, "asymmetry": 0.03, "isotope": "2H", "quadrupole_coupling_size_MHz": 0.193, "highest_NQR_line_MHz": 0.146}, "H17": {"Vzz_1e21_V_per_m2": 2.75, "asymmetry": 0.03, "isotope": "2H", "quadrupole_coupling_size_MHz": 0.19, "highest_NQR_line_MHz": 0.144}, "O1": {"Vzz_1e21_V_per_m2": -17.2, "asymmetry": 0.27, "isotope": "17O", "quadrupole_coupling_size_MHz": 10.7, "highest_NQR_line_MHz": 3.15}, "O2": {"Vzz_1e21_V_per_m2": 15.9, "asymmetry": 0.32, "isotope": "17O", "quadrupole_coupling_size_MHz": 9.85, "highest_NQR_line_MHz": 2.9}, "O3": {"Vzz_1e21_V_per_m2": -14.5, "asymmetry": 0.03, "isotope": "17O", "quadrupole_coupling_size_MHz": 8.98, "highest_NQR_line_MHz": 2.69}, "Br": {"Vzz_1e21_V_per_m2": 71.8, "asymmetry": 0.08, "Vzz_axis": "towards a neighbouring C", "isotope": "79Br", "quadrupole_coupling_size_MHz": 536, "highest_NQR_line_MHz": 268}}}, "ground_state": {"method": "r²SCAN+rVV10", "program": "dft", "energy_above_hull_meV_per_atom": 198, "magnetic_order": "none"}, "notes_on_the_results": {"notes": ["By Löwdin's projections, Br's p orbital along the axis of Vzz holds 1.21 electrons, and the two across it 1.94 each on average. These counts move charge from anions to cations, so they compare only between sites with like neighbours, and to about 0.03 electron. In our tests such counts followed large changes of a gradient, but not always those of about 10%.", "Where the asymmetry is near 1, Vzz's sign and axis say little.", "The remaining notes are on the crystal's structure and ground state.", "Its volume ends 7% smaller than in the measured structure from which it began. The calculation leaves out thermal and zero-point expansion."]}, "run_times": {"this_property": ["r²SCAN+rVV10 single point with electric field gradients (76 atoms, 60 k-points): 48 s on 16 vCPUs (Intel Xeon).", "r²SCAN+rVV10 single point (76 atoms, 60 k-points): 70 s on 16 vCPUs (Intel Xeon).", "Together these used 31 vCPU-minutes."]}}